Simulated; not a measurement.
{"formula": "HoAlO3", "space_group": "Pnma", "property": "large polarons", "method": {"name": "r²SCAN, by Fröhlich's model and Feynman's solution of it, from the band masses, the Born charges and the vibrations at Γ", "program": "our DFT code", "known_error": "In our tests on six simple semiconductors and halides, the electrons' coupling lay within 20% of the value that follows from measurements in five (listed by Devreese, arXiv:cond-mat/0004497) and was half of it in CuCl (whose measured phonon we took from memory), and holes, edges of d or f bands and compounds of Pb, Bi or Po weren't tested; none of those tests used our PAW files with 4f in the core."}, "notes": ["With 4f held in the core, the band edges are those of the other electrons, and the real crystal may have a 4f level between them.", "Masses are in electron masses, at the polar phonons' energy from each band edge, and α is the Fröhlich coupling. The model leaves out short-range forces, which can trap a carrier whatever its α.", "Here k is in the reciprocal vectors of the cell that is given.", "The remaining notes are on the crystal's structure and ground state.", "Ho is calculated as trivalent, with its 4f electrons held in the core, so their moment and levels are left out. Its PAW file is pslibrary's, regenerated with an added f projector that was set by agreement with VASP.", "The gap in r²SCAN is usually too narrow, but the 4f levels that are left out, above all Pr's and Tb's, can really lie inside a wide gap, and make the real one narrower still."], "caution": "Some of these results are doubtful; see the notes after them.", "values": {"electron_frohlich_coupling": 3.38, "electron_polaron_binding_meV": 277, "electron_polaron_mass_m_e": 3.8, "hole_frohlich_coupling": 3.97, "hole_polaron_binding_meV": 328, "hole_polaron_mass_m_e": 6.9, "mean_longitudinal_polar_phonon_meV": 78}, "structure": {"cell": {"a": 5.322, "b": 7.346, "c": 5.146}, "sites": [["Ho", "4c", 0.0567, 0.25, 0.4863], ["Al", "4a", 0, 0, 0], ["O", "4c", 0.4764, 0.25, 0.588], ["O", "8d", 0.2048, 0.5463, 0.7044]], "relaxed_in": "r²SCAN", "starting_structure": "a measured one from the Crystallography Open Database"}, "ground_state": {"method": "r²SCAN", "program": "our DFT code", "energy_above_hull_meV_per_atom": 0, "magnetic_order_without_4f_moments": "none"}, "notes_on_the_results": {"notes": ["ε∞ is 3.82 and ε₀ is 16.0, and 1/ε∞ − 1/ε₀, as a mean over directions, is 0.199. The longitudinal polar modes that screen most lie between 35 and 94 meV.", "Electrons, at a point near k = (0, 0, 0.2): the conductivity mass is 1.8, and α uses ⟨√m⟩² = 1.6. Summed over the polar modes, α is 3.38, and with a mean phonon of 78 meV the length √(ħ/2mω) is 5.5 Å. The polaron is bound by 277 meV, and its mass is 3.8. So heavy a carrier, with so short a length, may really be a small polaron, which this model doesn't describe.", "Holes, at Γ: the conductivity mass is 2.5, and α uses ⟨√m⟩² = 2.2, over 2 bands. Summed over the polar modes, α is 3.97, and with a mean phonon of 78 meV the length √(ħ/2mω) is 4.7 Å. The polaron is bound by 328 meV, and its mass is 6.9. The bands' mixing, which is left out, would make the polaron heavier. By direction and band, the masses run from about 0.52 to 5.4 or more, so one mass stands for them only roughly. So heavy a carrier, with so short a length, may really be a small polaron, which this model doesn't describe. Another valley at a point near k = (0.42, 0, 0.45), 0.13 eV further from the gap, is left out.", "Each band within 0.12 eV of an edge is calculated out to 0.4 Å⁻¹ from it, and interpolated smoothly between the calculated directions. The conductivity mass is from the carriers' mean squared speed in those bands, by Boltzmann's weights. Their kT is set to two fifths of the phonons' energy, so that a parabolic band's current would be carried at that energy.", "For the coupling and the range of masses, a band is taken as a parabola in each direction, which understates α and the polaron's mass where it flattens further out. Where it doesn't reach the phonons' energy, the parabola is fitted where it comes nearest to that, and is rough. In the coupling, a split-off band counts by its Boltzmann factor at 300 K, or is left out if it's over 0.04 eV away and flat in some direction. A polaron's mass is the conductivity mass times the factor that Feynman's whole solution gives for the ellipsoid that best fits its band.", "The remaining notes are on the crystal's structure and ground state.", "Learned potentials relaxed some other structures of this formula and put them higher, and DFT didn't calculate them, so one may still be lower."]}, "run_times": {"this_property": ["Our DFT code, r²SCAN DFPT Γ-point phonons, permittivity and Born charges with their ground state (20 atoms, 54 k-points, 96-point k-mesh for the field's response in a reduced basis): 3.5 min on 16 vCPUs (AMD EPYC).", "Our DFT code, r²SCAN single point with band energies, 2 runs (20 atoms, 54 k-points): 5 s (bands at 56 k-points) and 10 s (bands at 105 k-points) on 16 vCPUs.", "Our DFT code, r²SCAN single point with band energies, 4 runs (20 atoms, 54 k-points): from 7 s (bands at 29 k-points) to 14 s (bands at 25 k-points) on 4 vCPUs, summing to 44 s.", "Together these used 62 vCPU-minutes."]}}